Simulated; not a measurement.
{"formula": "MgNiSiO4", "space_group": "Pnma", "property": "relaxed structure and formation energy", "method": {"name": "r²SCAN+U (U = 2.4 eV on Ni)", "program": "dft", "known_error": "On oxides and halides with a U in our tests, it missed measured formation enthalpies by 0.03 eV per atom and volumes by 1% on average. Its competing phases and elements may have used any of our builds. Put on one zero, their energies agreed within 0.13 meV per atom in nine of ten, but about one magnetic run in fifty ended in another state."}, "notes": ["A learned potential took the relaxation's first steps, and DFT finished it. No distortion of lower symmetry was looked for, except any that an order of spins or orbitals brings, so the crystal may be unstable against one.", "The hull is built from a list of measured and predicted phases of these elements, in the same method. Most of those were relaxed by a learned potential and then loosely by DFT, which in a few left the potential's cell as it was.", "The energies of the metals with a U, and of O₂, F₂ and Cl₂, each have a shift that is fitted to measured formation enthalpies.", "A label such as O1 counts that element's sites, in the structure's order.", "The formation energy is relative to hcp Mg, Ni's fitted energy, diamond Si and O₂'s fitted energy.", "Its gap is called direct or indirect in the zone of the magnetic cell, which is twice as large as the crystal's primitive cell and folds its bands.", "In our tests on oxides of divalent Mn or Ni, the gap in r²SCAN with a U was mostly too narrow, by up to 1.8 eV.", "r²SCAN+U can choose the wrong magnetic order, or give one to a crystal that really has none."], "values": {"formation_energy_eV_per_atom": -2.621, "energy_above_hull_meV_per_atom": 0, "band_gap_eV": 4.04, "gap_is_direct": true, "least_direct_gap_eV": 4.04, "density_g_per_cm3": 4.04, "volume_Å3_per_atom": 10.27, "magnetic_order": "antiferromagnetic", "kind_of_order_is_decided_in_this_method": true, "net_moment_μB_per_formula_unit": 0.0, "dimensions_of_bonding": 3, "is_polar": false, "nearest_neighbours_Å": {"Si–O": 1.62, "Mg–O": 2.05, "Ni–O": 2.07}, "neighbours": {"Mg": "6 O at 2.05 to 2.20 Å [MgO₆ octahedron, angles 72 to 109°]", "Ni": "6 O (2 at 2.07, 2 at 2.09 and 2 at 2.12 Å) [NiO₆ octahedron, angles 76 to 104°]", "Si": "4 O (1 at 1.62, 2 at 1.64 and 1 at 1.66 Å) [SiO₄ tetrahedron, angles 103 to 115°]", "O1": "1 Si at 1.66 Å, 1 Mg at 2.05 Å and 2 Ni at 2.07 Å", "O2": "1 Si at 1.62 Å, 2 Ni at 2.09 Å and 1 Mg at 2.13 Å", "O3": "1 Si at 1.64 Å, 2 Mg at 2.06 and 2.20 Å and 1 Ni at 2.12 Å"}, "shortest_distances_of_other_pairs_Å": {"Ni–Si": 2.67, "Mg–Si": 2.78, "Ni–Ni": 2.97, "Mg–Ni": 3.18, "Si–Si": 3.6, "Mg–Mg": 3.84}, "lowest_mixture_of_other_formulas": [{"formula": "Mg7NiSi4O16", "space_group": "P-1", "share_of_atoms": 0.571, "formation_energy_eV_per_atom": -3.029, "structure_is_by_analogy": true}, {"formula": "Ni2SiO4", "space_group": "Fd-3m", "share_of_atoms": 0.429, "formation_energy_eV_per_atom": -2.048, "structure_is_from": "the Materials Project"}], "energy_above_that_mixture_meV_per_atom": -13}, "structure": {"cell": {"a": 10.207, "b": 5.944, "c": 4.739}, "sites": [["Mg", "4c", 0.2246, 0.25, 0.4883], ["Ni", "4a", 0, 0, 0], ["Si", "4c", 0.407, 0.25, 0.9243], ["O", "4c", 0.0551, 0.25, 0.7188], ["O", "4c", 0.4065, 0.25, 0.266], ["O", "8d", 0.1627, 0.5319, 0.2754]], "relaxed_in": "r²SCAN+U (U = 2.4 eV on Ni)", "before_relaxation": {"source": "a calculated one from the Open Quantum Materials Database", "space_group": "Pnma", "cell": {"a": 10.154, "b": 5.913, "c": 4.726}, "sites": [["Mg", "4c", 0.2248, 0.25, 0.4901], ["Ni", "4a", 0, 0, 0], ["Si", "4c", 0.407, 0.25, 0.9254], ["O", "4c", 0.0564, 0.25, 0.721], ["O", "4c", 0.4069, 0.25, 0.2697], ["O", "8d", 0.1636, 0.5296, 0.2747]]}}, "notes_on_the_results": {"notes": ["Through its 6 O, Mg shares edges with 2 Ni and 1 Si, and corners with 4 Mg (Mg–O–Mg 128°), 4 Ni and 4 Si. Through its 6 O, Ni shares edges with 2 Mg, 2 Ni and 2 Si, and corners with 4 Mg and 2 Si. Through its 4 O, Si shares edges with 1 Mg and 2 Ni, and corners with 4 Mg and 2 Ni.", "Another structure of this formula, one from the Materials Project in space group Pnma too but with its atoms arranged differently, lies 29 meV per atom above the crystal.", "The relaxed crystal is itself among the listed phases, one from OQMD.", "Occupations of the d shells' natural orbitals, out of 1 for each spin, with U = 2.4 eV on Ni: Ni, majority 1.00 × 5 and minority 1.00 × 2, 0.99, 0.15, 0.13."]}, "run_times": {"relaxation_and_ground_state": ["The learned potential PET-OMat, first guess at the structure, which DFT may not use (28 atoms): 12 s on 4 vCPUs (AMD EPYC).", "r²SCAN+U single point, 11 runs (28 atoms): from 10 s (24 k-points, light settings) to 21 s (36 k-points, spin-polarised) on 4 vCPUs (AMD EPYC), summing to 2.8 min.", "r²SCAN+U single point, 16 runs (spin-polarised): from 7 s (28 atoms, 24 k-points, light settings) to 35 s (56 atoms, 72 k-points) on 16 vCPUs (AMD EPYC), summing to 4.5 min.", "r²SCAN+U relaxation (28 atoms, 36 k-points, spin-polarised, 5 steps): 15 s on 16 vCPUs (AMD EPYC).", "r²SCAN+U single point with band energies, 2 runs (56 atoms, 72 k-points, spin-polarised): 52 s (bands at 9 k-points) and 98 s (bands at 54 k-points) on 16 vCPUs (AMD EPYC).", "Together these used 2.1 vCPU-hours."]}}